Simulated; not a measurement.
{"formula": "CsTlZnF4", "space_group": "P2_1/m", "property": "Bader charges", "method": {"name": "r²SCAN, with Bader's analysis of the density", "program": "our DFT code", "known_error": "In our tests on over 100 crystals, our DFT code's and VASP's mean charges of an element differed by 0.01 e in the median, and by about 0.3 e at most, in perchlorates, where our DFT code's match a calculation with all the electrons."}, "notes": ["A Bader charge is not an oxidation state: in a salt it's usually smaller, and in an alloy it also counts how the atoms share the space.", "Our own script averages the atoms' charges, and gives any maximum of the density on a bond between two like atoms of a non-metal or metalloid to those atoms.", "The values leave out spin–orbit coupling.", "The remaining notes are on the crystal's structure and ground state.", "Without spin–orbit coupling, the gap in r²SCAN of a halide of Tl or Pb is typically about 10% too narrow.", "With spin–orbit coupling a gap in r²SCAN is usually too narrow, so it needn't be nearer the real one than the gap without."], "values": {"mean_charges_e": {"Cs": 0.93, "Tl": 0.85, "Zn": 1.42, "F": -0.8}, "mean_basin_volumes_Å3": {"Cs": 34.5, "Tl": 27.8, "Zn": 11.0, "F": 16.7}}, "structure": {"cell": {"a": 5.637, "b": 6.234, "c": 8.197, "beta": 103.51}, "sites": [["Cs", "2e", 0.193, 0.25, 0.1069], ["Tl", "2e", 0.8243, 0.25, 0.4788], ["Zn", "2e", 0.4163, 0.25, 0.7252], ["F", "2e", 0.3618, 0.25, 0.4833], ["F", "2e", 0.757, 0.25, 0.8123], ["F", "4f", 0.2749, -0.0041, 0.7862]], "relaxed_in": "r²SCAN", "starting_structure": "a calculated one from the Alexandria database"}, "ground_state": {"method": "r²SCAN", "program": "our DFT code", "energy_above_hull_meV_per_atom": 65, "magnetic_order": "none"}, "run_times": {"this_property": ["Our DFT code, r²SCAN single point with Bader charges (14 atoms, 150 k-points): 11 s on 16 vCPUs (Intel Xeon)."]}}